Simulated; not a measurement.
{"formula": "Cu3O4", "space_group": "Ibam", "property": "magnetic moments under pressure", "method": {"name": "r²SCAN, from cells of slightly less and more volume with the shape and atoms relaxed, at 0 K", "program": "dft", "known_error": "In our tests of r²SCAN on three strongly magnetic metals, the net moment's fall with pressure was within 12% of the measured one in two of them, but three times too small in YFe₂, and in 29 crystals whose d ln m/d ln V was 1 or more, another meta-GGA found no magnetic order in half, and typically differed by a factor of two in the rest."}, "notes": ["The remaining notes are on the crystal's structure and ground state.", "Without a U, r²SCAN can turn an insulating oxide or halide with moments into a metal.", "r²SCAN can give a metal moments that are too large, or that the real one lacks, and can choose the wrong order."], "structure": {"cell": {"a": 7.429, "b": 6.758, "c": 5.967}, "sites": [["Cu", "4c", 0, 0, 0], ["Cu", "8e", 0.25, 0.25, 0.25], ["O", "8g", 0, 0.1938, 0.25], ["O", "8j", 0.2443, 0.4166, 0]], "relaxed_in": "r²SCAN", "starting_structure": "a calculated one from the Alexandria database"}, "values": {"log_moment_slope_with_log_volume": -0.24, "hydrostatic_bulk_modulus_GPa": 64.1}, "ground_state": {"method": "r²SCAN", "program": "dft", "energy_above_hull_meV_per_atom": 79, "magnetic_order": "antiferromagnetic"}, "notes_on_the_results": {"notes": ["With 2% less and more volume (steps of 0.02 in ln V), and the shape and atoms relaxed, in the same magnetic order, the pressure changes by +1.36 and −1.21 GPa, which is a bulk modulus of 64.1 GPa. Each 1% of volume changes a by −0.21%, b by 1.01% and c by 0.20%.", "The integral of the spin density's size, which is 0.30 μB per atom, changes by +0.44% when squeezed and by −0.51% when stretched, so d ln m/d ln V is −0.24.", "The remaining notes are on the crystal's structure and ground state.", "The crystal lies 79 meV per atom above another structure of this formula, one built by analogy with a form of Ag₃O₄, in space group P2_1/c."]}, "run_times": {"this_property": ["r²SCAN relaxation in a fixed cell, 6 runs (28 atoms, 300 k-points, spin-polarised): from 60 s (3 steps) to 4.2 min (4 steps) on 16 vCPUs, summing to 15 min."]}}